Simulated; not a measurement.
{"formula": "La3TaO7", "space_group": "P-1", "property": "orbital make-up of the electronic states", "method": {"name": "r²SCAN, with Löwdin's projections of the states", "program": "our DFT code", "known_error": "In our tests on 61 crystals, our DFT code and VASP agreed within 0.05 eV on a centre and 1 point on a share nine times in ten, but another choice of orbitals often changes a share by 10 to 60% of itself, and typically moves a centre by 0.1 eV, or by 0.3 for an early metal's d and 0.7 for a metal's p."}, "notes": ["Our DFT code projects the states on free atoms' orbitals, made orthogonal by Löwdin's method, and our own script averages over energy, so counts and shares are approximate.", "A shell's centre is the mean energy of the middle 80% of its filled states, over all its element's atoms, and its marks are the means around their 10% and 90% points. Its count includes its share of the bonds, so a formally empty shell has one too.", "What a shell has below the lowest energy that is counted, as in the 2s bands of N, O and F, is left out, so its count can be short.", "Energies are from the valence-band top, and states are counted down to −12 eV. A shell may have gaps between its marks, so its centre is a mean and needn't be a level. Weight in a distant band can pull a mark far out, and the centre too.", "The shares of the highest filled and the lowest empty state are means over any states that are degenerate with them. Those within 0.3 eV can differ, since a flatter band nearby can outweigh that state.", "The rest of the states lies in shells that aren't named, such as most elements' outer s, or in no orbital, as between the atoms. Most metals' empty p shells aren't projected on, so their neighbours' counts and shares take in part of that weight.", "The d shell of La is wide enough to take in part of the neighbours' states, so its weight in the filled states can be too high.", "The f shell of La is empty in the free atom, so its count is mixed in from other states, and its weight in the filled states depends much on the projection.", "r²SCAN puts the empty f levels of La too low, so their share of the lowest empty states can be too high.", "These states are calculated without spin–orbit coupling, which would split Ta 5d.", "The remaining notes are on the crystal's structure and ground state.", "In a wide-gap oxide of Ti, V, Nb, Ta, Mo or W, the gap in r²SCAN is typically 0 to 15% below the measured edge of absorption, by our tests."], "structure": {"cell": {"a": 6.676, "b": 6.736, "c": 7.867, "alpha": 73.07, "beta": 89.94, "gamma": 83.23}, "sites": [["La", "2i", 0.2541, 0.4673, 0.3861], ["La", "2i", 0.2564, 0.4738, 0.8802], ["La", "2i", 0.4563, 0.9923, 0.2507], ["Ta", "1a", 0, 0, 0], ["Ta", "1b", 0, 0, 0.5], ["O", "2i", 0.0602, 0.9839, 0.2545], ["O", "2i", 0.0785, 0.6875, 0.0667], ["O", "2i", 0.079, 0.6864, 0.5893], ["O", "2i", 0.2804, 0.0662, 0.9556], ["O", "2i", 0.2797, 0.068, 0.5109], ["O", "2i", 0.4377, 0.3534, 0.1622], ["O", "2i", 0.4496, 0.3666, 0.6586]], "relaxed_in": "r²SCAN", "starting_structure": "a guess, made by putting other elements into another crystal's structure, and relaxing or resizing it with learned potentials"}, "values": {"filled_shells": {"La 5d": {"electrons_per_atom": 1.1, "centre_eV": -2.0, "lower_mark_eV": -3.4, "upper_mark_eV": -0.8}, "La 4f": {"electrons_per_atom": 0.2, "centre_eV": -0.98, "lower_mark_eV": -2.5, "upper_mark_eV": -0.2}, "Ta 5d": {"electrons_per_atom": 2.3, "centre_eV": -3.25, "lower_mark_eV": -4.3, "upper_mark_eV": -1.9}, "O 2p": {"electrons_per_atom": 4.8, "centre_eV": -1.59, "lower_mark_eV": -3.4, "upper_mark_eV": -0.3}}, "shares_within_0.3_eV_of_the_valence_band_top_percent": {"O 2p": 89, "La 4f": 4, "La 5d": 2, "the rest": 5}, "shares_within_0.3_eV_of_the_conduction_band_bottom_percent": {"Ta 5d": 72, "O 2p": 13, "La 4f": 7, "La 5d": 6, "the rest": 2}, "shares_of_the_highest_filled_state_percent": {"O 2p": 89, "La 4f": 5, "La 5d": 1, "the rest": 5}, "shares_of_the_lowest_empty_state_percent": {"Ta 5d": 73, "O 2p": 11, "La 4f": 8, "La 5d": 6, "the rest": 1}}, "ground_state": {"method": "r²SCAN", "program": "our DFT code", "energy_above_hull_meV_per_atom": 9, "magnetic_order": "none"}, "notes_on_the_results": {"notes": ["The remaining notes are on the crystal's structure and ground state.", "The crystal lies 9 meV per atom above another structure of this formula, one from the Materials Project in space group Cmcm."]}, "run_times": {"this_property": ["Our DFT code, r²SCAN single point with density of states (22 atoms, 4×4×4 k-mesh, 648-point k-mesh for the density of states): 77 s on 16 vCPUs (AMD EPYC)."]}}